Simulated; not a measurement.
{"formula": "SrIr2GaSi", "space_group": "P4/nmm", "property": "plasma frequency and Fermi velocity", "method": {"name": "r²SCAN", "program": "The DFT code and BoltzTraP2 26.3.1", "known_error": "In our tests on 28 metals, its plasma frequencies missed the measured ones by 13% in the median and were mostly too high, most of all in the magnets Fe and FeSn, at 1.7 and 2.6 times the measured."}, "notes": ["BoltzTraP2 interpolated the bands from 126 irreducible k-points. The sums over the Fermi surface are at 300 K, without spin–orbit coupling. The plasma frequency is Drude's, unscreened. All electrons are taken to have one mean free path λ, which isn't calculated. Correlations that make electrons heavier are left out."], "structure": {"origin_choice": 2, "cell": {"a": 4.204, "c": 10.223}, "sites": [["Sr", "2c", 0.25, 0.25, 0.2497], ["Ir", "2a", 0.75, 0.25, 0], ["Ir", "2c", 0.25, 0.25, 0.6422], ["Ga", "2b", 0.75, 0.25, 0.5], ["Si", "2c", 0.25, 0.25, 0.8804]], "relaxed_in": "r²SCAN", "starting_structure": "a calculated one from the Open Quantum Materials Database"}, "values": {"plasma_frequency_eV": 4.03, "rms_fermi_velocity_1e5_m_per_s": 5.78, "resistivity_times_mean_free_path_1e-16_ohm_m2": 18.1, "lowest_plasma_frequency_eV": 3.74, "highest_plasma_frequency_eV": 4.17, "resistivity_times_mean_free_path_along_best_axis_1e-16_ohm_m2": 16.1, "resistivity_times_mean_free_path_along_worst_axis_1e-16_ohm_m2": 24.1}, "ground_state": {"method": "r²SCAN", "program": "dft", "energy_above_hull_meV_per_atom": 4, "magnetic_order": "none"}, "notes_on_the_results": {"notes": ["The plasma frequency is 4.17 eV in the ab plane and 3.74 along c, with a root mean square of 4.03. On their own k-mesh, these sums have 0.34 states per eV and atom at the Fermi level.", "The resistivity times λ is 16.1 × 10⁻¹⁶ Ω m² in the ab plane and 24.1 along c, with a harmonic mean of 18.1."]}, "run_times": {"this_property": ["r²SCAN single point with band energies (10 atoms, 256 k-points, bands at 50 k-points): 18 s on 4 vCPUs (AMD EPYC).", "r²SCAN single point with band energies, 2 runs (10 atoms, 256 k-points): 11 s (bands at 126 k-points) and 15 s (bands at 320 k-points) on 16 vCPUs (AMD EPYC).", "BoltzTraP2, band interpolation and Boltzmann transport, 2 runs (10 atoms, 9 bands): 5 s (50 irreducible k-points) and 5 s (126 irreducible k-points) on 4 vCPUs (AMD EPYC).", "Together these used 8.8 vCPU-minutes."]}}